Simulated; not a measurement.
{"formula": "BaSr3Cu8(BO3)8", "space_group": "P222", "property": "relaxed structure and formation energy", "method": {"name": "r²SCAN", "program": "dft", "known_error": "On oxides and halides in our tests, it missed measured formation enthalpies by 0.07 eV per atom and volumes by 1% on average. Its competing phases and elements may have used any of our builds. Put on one zero, their energies agreed within 0.13 meV per atom in nine of ten, but about one magnetic run in fifty ended in another state."}, "notes": ["A learned potential took the relaxation's first steps, and DFT finished it. No distortion of lower symmetry was looked for, except any that an order of spins or orbitals brings, so the crystal may be unstable against one.", "The hull is built from a list of measured and predicted phases of these elements, in the same method. Most of those were relaxed by a learned potential and then loosely by DFT, which in a few left the potential's cell as it was.", "In our tests the cohesive energies of 22 transition metals missed by 0.4 eV per atom on average, and a compound carries its elements' errors in proportion.", "A label such as Sr1 counts that element's sites, in the structure's order.", "Our list of phases has no other structure of this formula, so none was compared.", "The relaxed crystal is itself among the listed phases, one from the Materials Project.", "r²SCAN can choose the wrong magnetic order, or give one to a crystal that really has none."], "caution": "Some of these results are doubtful; see the notes after them.", "structure": {"cell": {"a": 6.828, "b": 9.017, "c": 9.027}, "sites": [["Ba", "1a", 0, 0, 0], ["Sr", "1b", 0.5, 0, 0], ["Sr", "1g", 0, 0.5, 0.5], ["Sr", "1h", 0.5, 0.5, 0.5], ["Cu", "4u", 0.2333, 0.3865, 0.8842], ["Cu", "4u", 0.2831, 0.1157, 0.3859], ["B", "4u", 0.2496, 0.297, 0.2051], ["B", "4u", 0.2656, 0.2062, 0.7024], ["O", "4u", 0.2221, 0.4016, 0.0979], ["O", "4u", 0.2469, 0.3552, 0.67], ["O", "4u", 0.2593, 0.1755, 0.8519], ["O", "4u", 0.257, 0.3292, 0.3545], ["O", "4u", 0.2677, 0.1478, 0.1743], ["O", "4u", 0.2918, 0.0989, 0.5977]], "relaxed_in": "r²SCAN", "before_relaxation": {"source": "a calculated one from the Materials Project", "space_group": "P222", "cell": {"a": 7.06, "b": 9.09, "c": 9.104}, "sites": [["Ba", "1a", 0, 0, 0], ["Sr", "1b", 0.5, 0, 0], ["Sr", "1g", 0, 0.5, 0.5], ["Sr", "1h", 0.5, 0.5, 0.5], ["Cu", "4u", 0.224, 0.3865, 0.8847], ["Cu", "4u", 0.2804, 0.1172, 0.3843], ["B", "4u", 0.2456, 0.2977, 0.2047], ["B", "4u", 0.2613, 0.2047, 0.7014], ["O", "4u", 0.2105, 0.4011, 0.0988], ["O", "4u", 0.2427, 0.3536, 0.6692], ["O", "4u", 0.2533, 0.174, 0.8507], ["O", "4u", 0.2569, 0.3313, 0.3536], ["O", "4u", 0.2659, 0.1491, 0.1722], ["O", "4u", 0.2873, 0.0975, 0.5964]]}}, "values": {"formation_energy_eV_per_atom": -2.101, "energy_above_hull_meV_per_atom": 36, "cohesive_energy_eV_per_atom": 5.65, "band_gap_eV": 1.5, "density_g_per_cm3": 4.12, "volume_Å3_per_atom": 12.63, "magnetic_order": "antiferromagnetic", "kind_of_order_is_decided_in_this_method": true, "net_moment_μB_per_formula_unit": 0.0, "dimensions_of_bonding": 3, "is_polar": false, "nearest_neighbours_Å": {"B–O": 1.36, "Cu–O": 1.92, "Sr–O": 2.6, "Ba–O": 2.73}, "neighbours": {"Ba": "8 O (4 at 2.73 and 4 at 2.76 Å) [distorted BaO₈ cube]", "Sr1 and Sr3": "8 O at 2.60 to 2.65 Å [distorted SrO₈ cube]", "Sr2": "8 O (4 at 2.63 and 4 at 2.68 Å) [distorted SrO₈ cube]", "Cu1 and Cu2": "4 O at 1.92 to 1.96 Å [CuO₄ square, angles 73 to 103°]", "B1 and B2": "3 O at 1.36 to 1.38 Å", "O1 and O6": "1 B at 1.36 Å and 2 Cu at 1.92 to 1.94 Å", "O2 and O4": "1 B at 1.38 Å, 1 Cu at 1.95 to 1.96 Å (B–O–Cu 86°) and 2 Sr at 2.62 to 2.68 Å", "O3 and O5": "1 B at 1.38 Å, 1 Cu at 1.93 to 1.94 Å (B–O–Cu 87°), 1 Sr at 2.60 to 2.64 Å and 1 Ba at 2.73 to 2.76 Å"}, "shortest_distances_of_other_pairs_Å": {"Cu–Cu": 2.93, "Ba–Sr": 3.41, "Sr–Sr": 3.41, "Sr–Cu": 3.91, "Ba–Cu": 3.97}, "lowest_mixture_of_other_formulas": [{"formula": "SrB2O4", "space_group": "P2_1/c", "share_of_atoms": 0.477, "formation_energy_eV_per_atom": -2.923, "structure_is_by_analogy": true}, {"formula": "CuO", "space_group": "C2/c", "share_of_atoms": 0.364, "formation_energy_eV_per_atom": -0.771, "structure_is_from": "the Materials Project"}, {"formula": "BaB2O4", "space_group": "P2_1/c", "share_of_atoms": 0.159, "formation_energy_eV_per_atom": -2.903, "structure_is_from": "our own calculations"}], "energy_above_that_mixture_meV_per_atom": 36}, "notes_on_the_results": {"notes": ["Through its 8 O, Ba shares faces with 2 Sr, and corners with 8 Cu and 8 B. Through its 8 O, Sr1 shares faces with 2 Ba, and corners with 8 Cu and 8 B. Through their 8 O, Sr2 and Sr3 each share faces with 2 Sr, and corners with 8 Cu and 8 B. Through its 4 O, each Cu shares edges with 1 Cu and 1 B, and corners with 1 Ba, 3 Sr and 2 B. Through its 3 O, each B shares an edge with 1 Cu, and corners with 1 Ba, 3 Sr and 2 Cu.", "The formation energy is relative to bcc Ba, fcc Sr (ferromagnetic in r²SCAN, unlike the real metal; the moments lower that metal by about 8 meV per Sr atom), fcc Cu, α-rhombohedral B and O₂ molecules.", "The SrB₂O₄ in the mixture lies 7 meV per atom below a measured form, which is in space group Pbcn (COD 2004652).", "The BaB₂O₄ in the mixture lies 8 meV per atom below a measured form, which is in space group R3c (COD 2015570).", "Whether the band gap is direct is left open, since the calculated cell is nearly 2 copies of a smaller one, whose bands it folds together.", "Without a U, the gap in r²SCAN of a compound with moments on an open d shell can be several times too narrow."]}, "run_times": {"relaxation_and_ground_state": ["The learned potential PET-MAD, first guess at the structure, which DFT may not use (44 atoms): 22 s on 4 vCPUs (AMD EPYC).", "r²SCAN single point, 55 runs (spin-polarised): from 12 s (44 atoms, 16 k-points, light settings) to 69 s (88 atoms, 32 k-points) on 16 vCPUs (AMD EPYC), summing to 24 min.", "r²SCAN single point (44 atoms, 3×3×3 k-mesh, light settings): 30 s on 4 vCPUs (AMD EPYC).", "r²SCAN relaxation, 4 runs (spin-polarised): from 34 s (44 atoms, 16 k-points, 5 steps) to 48 s (88 atoms, 8 k-points, 6 steps) on 16 vCPUs (AMD EPYC), summing to 2.8 min.", "r²SCAN single point with band energies, 2 runs (44 atoms, 64 k-points, spin-polarised): 1.7 min (bands at 59 k-points) and 2.1 min (bands at 50 k-points) on 16 vCPUs (AMD EPYC).", "Together these used 8.1 vCPU-hours."]}}